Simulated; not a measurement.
{"series": "Loss of X from Ga(OEt)X2 as a radical, in the gas", "what_changes": "the ligand X", "about": "These values are gathered from the members' own records, and the series may have further members that aren't given here. A pair of members is compared in the methods that have both. The methods disagree on it if two put it in opposite orders, each by more than any stated margin, and it's otherwise too close to tell if one is within that margin. Signs are counted likewise. A percentage is null where the mean size is within the margin. Agreement between methods doesn't show that they're right.", "quantities": [{"quantity": "the reaction's enthalpy at 298 K, in kJ/mol", "methods_and_checks": ["Single points, in Gaussian bases, on PBE0-D3(BJ) structures, with shared vibrational and spin–orbit terms. CCSD(T) is in a triple-zeta basis, with MP2's correction to quadruple zeta. A member may never have been made. The check that follows covers only the members that are marked as within it. On 36 measured main-group bond enthalpies (nearly all to H, halogens or alkyls, and none of them to Ga or In), ωB97M-V is off by a mean of 10 kJ/mol (3.1%), and passes the marks that were set beforehand."], "members": [{"member": "GaH2(OEt) (X = H)", "ωB97M-V": 332.4, "PBE0-D3(BJ)": 318.1, "r²SCAN-D4": 320.3, "ωB97M(2)": 334.0, "CCSD(T)": 338.1}, {"member": "GaMe2(OEt) (X = Me)", "ωB97M-V": 314.7, "PBE0-D3(BJ)": 303.6, "r²SCAN-D4": 287.5, "ωB97M(2)": 317.8, "CCSD(T)": 317.1}], "agreement": {"margin": 4.0, "all methods": {"on_each_member's_sign": {"agree": 2, "disagree": 0}, "on_each_pair's_order": {"agree": 1, "disagree": 0}}, "PBE0-D3(BJ) against ωB97M-V": {"on_each_member's_sign": {"agree": 2, "disagree": 0}, "on_each_pair's_order": {"agree": 1, "disagree": 0}, "mean_difference": -12.7, "mean_absolute_difference_as_percent_of_the_mean_size": 3.9, "mean_absolute_difference_in_changes_between_members_as_percent_of_their_mean_size": 18.1}, "r²SCAN-D4 against ωB97M-V": {"on_each_member's_sign": {"agree": 2, "disagree": 0}, "on_each_pair's_order": {"agree": 1, "disagree": 0}, "mean_difference": -19.6, "mean_absolute_difference_as_percent_of_the_mean_size": 6.1, "mean_absolute_difference_in_changes_between_members_as_percent_of_their_mean_size": 85.3}, "ωB97M(2) against ωB97M-V": {"on_each_member's_sign": {"agree": 2, "disagree": 0}, "on_each_pair's_order": {"agree": 1, "disagree": 0}, "mean_difference": 2.35, "mean_absolute_difference_as_percent_of_the_mean_size": 0.7, "mean_absolute_difference_in_changes_between_members_as_percent_of_their_mean_size": 8.5}, "CCSD(T) against ωB97M-V": {"on_each_member's_sign": {"agree": 2, "disagree": 0}, "on_each_pair's_order": {"agree": 1, "disagree": 0}, "mean_difference": 4.05, "mean_absolute_difference_as_percent_of_the_mean_size": 1.3, "mean_absolute_difference_in_changes_between_members_as_percent_of_their_mean_size": 18.6}}}, {"quantity": "the length of the bond that breaks, in Å", "methods_and_checks": ["Relaxed in PBE0-D3(BJ), in the DFT code. On 33 measured gas-phase bond lengths, PBE0-D3(BJ) is off by a mean of 0.009 Å (0.5%), and passes the marks that were set beforehand."], "members": [{"member": "GaH2(OEt) (X = H)", "PBE0-D3(BJ)": 1.55}, {"member": "GaMe2(OEt) (X = Me)", "PBE0-D3(BJ)": 1.953}]}]}